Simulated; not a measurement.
{"formula": "C12H11N5O2S", "space_group": "Pc", "property": "effective masses", "method": {"name": "r²SCAN+rVV10 without spin–orbit coupling or phonons, as the bare bands' conductivity masses, averaged over each edge's carriers at 300 K", "program": "The DFT code and BoltzTraP2 26.3.1"}, "notes": ["A carrier's mass is the harmonic mean over directions.", "The distance to the next band is the least at one k-point, among the states within 0.1 eV of the edge.", "A density-of-states mass gives the effective density of states at 300 K, and can lie under the conductivity mass where a band isn't parabolic.", "Values are capped at 50 mₑ. A heavier mass is only rough, and the interpolation's noise can make it far too light."], "caution": "The crystal's structure or ground state is in some doubt; see the notes after the results.", "values": {"electron_mass_mₑ": 7.5, "electron_masses_by_direction_mₑ": {"at 3° from a": 4.2, "at 3° from the normal to the ab plane": 7.1, "along b": "over 50"}, "electron_density_of_states_mass_mₑ": 6.3, "effective_density_of_conduction_states_at_300_K_per_cm3": 3.9e+20, "conduction_bottom_at": "Γ", "distance_to_the_next_conduction_band_eV": 0.0, "hole_mass_mₑ": 4.2, "hole_masses_by_direction_mₑ": {"at 4° from [101]": 2.4, "at 20° from a": 5.7, "along b": 8.6}, "hole_density_of_states_mass_mₑ": 3.5, "effective_density_of_valence_states_at_300_K_per_cm3": 1.7e+20, "valence_top_at": "Γ", "distance_to_the_next_valence_band_eV": 0.07}, "structure": {"cell": {"a": 7.097, "b": 8.888, "c": 10.066, "beta": 105.77}, "sites": [["C", "2a", 0, 0.0115, 0], ["C", "2a", 0.0085, 0.1364, 0.9169], ["C", "2a", 0.262, 0.3111, 0.8763], ["C", "2a", 0.6292, 0.3928, 0.1743], ["C", "2a", 0.6754, 0.0903, 0.7844], ["C", "2a", 0.6692, 0.0313, 0.3706], ["C", "2a", 0.7653, 0.3036, 0.1326], ["C", "2a", 0.8443, 0.1754, 0.8089], ["C", "2a", 0.83, 0.0708, 0.4785], ["C", "2a", 0.8468, 0.4386, 0.3848], ["C", "2a", 0.9493, 0.2871, 0.223], ["C", "2a", 0.9936, 0.3576, 0.351], ["H", "2a", 0.0589, 0.2175, 0.1969], ["H", "2a", 0.1372, 0.3454, 0.4226], ["H", "2a", 0.1268, 0.0213, 0.5819], ["H", "2a", 0.2551, 0.2173, 0.0562], ["H", "2a", 0.3687, 0.5045, 0.1215], ["H", "2a", 0.4888, 0.4604, 0.8952], ["H", "2a", 0.5471, 0.121, 0.7028], ["H", "2a", 0.7254, 0.2497, 0.0324], ["H", "2a", 0.8239, 0.1673, 0.5421], ["H", "2a", 0.8482, 0.2745, 0.7478], ["H", "2a", 0.8725, 0.4915, 0.4856], ["O", "2a", 0.3662, 0.1028, 0.2372], ["O", "2a", 0.4737, 0.2053, 0.4393], ["N", "2a", 0.1778, 0.2233, 0.9549], ["N", "2a", 0.4073, 0.4007, 0.9487], ["N", "2a", 0.4415, 0.4167, 0.0905], ["N", "2a", 0.4927, 0.1192, 0.3483], ["N", "2a", 0.6675, 0.4568, 0.2994], ["S", "2a", 0.2018, 0.3077, 0.7031]], "relaxed_in": "r²SCAN+rVV10", "starting_structure": "a measured one from the Crystallography Open Database"}, "ground_state": {"method": "r²SCAN+rVV10", "program": "dft", "energy_above_hull_meV_per_atom": 323, "magnetic_order": "none"}, "notes_on_the_results": {"notes": ["Electrons, whose edge lies at Γ: 4.21 mₑ at 3° from a, 7.12 at 3° from the normal to the ab plane and 51 along b, with a harmonic mean of 7.54. Their density-of-states mass, with all bands and valleys, is 6.25 mₑ. At the edge's own wavevector, the next band lies 0.13 eV higher. Among the states within 0.1 eV of the edge, that vertical distance falls to zero.", "The remaining notes are on the crystal's structure and ground state.", "In our tests on crystals of molecules, so narrow a gap in r²SCAN+rVV10 was typically 25 to 40% narrower than HSE06's, which may itself be too narrow."], "on_the_method": {"known_error": "We have no test on crystals of molecules or on bands as narrow as its electrons' and holes', whose masses depend strongly on the functional, and whose real carriers often hop as small polarons."}}, "run_times": {"this_property": ["r²SCAN+rVV10 single point with band energies, 5 runs (62 atoms, 20 k-points): from 11 s (bands at 23 k-points) to 5.0 min (bands at 320 k-points) on 16 vCPUs, summing to 9.1 min.", "BoltzTraP2, band interpolation and Boltzmann transport (62 atoms, 7 bands, 216 irreducible k-points): 3 s on 4 vCPUs (AMD EPYC).", "Together these used 2.4 vCPU-hours."]}}